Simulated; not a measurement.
{"formula": "Cs2ThU3O12", "space_group": "R-3m", "property": "orbital make-up of the electronic states", "method": {"name": "r²SCAN, with Löwdin's projections of the states", "program": "our DFT code", "known_error": "In our tests on 61 crystals, our DFT code and VASP agreed within 0.05 eV on a centre and 1 point on a share nine times in ten, but another choice of orbitals often changes a share by 10 to 60% of itself, and typically moves a centre by 0.1 eV, or by 0.3 for an early metal's d and 0.7 for a metal's p."}, "notes": ["Our DFT code projects the states on free atoms' orbitals, made orthogonal by Löwdin's method, and our own script averages over energy, so counts and shares are approximate.", "A shell's centre is the mean energy of the middle 80% of its filled states, over all its element's atoms, and its marks are the means around their 10% and 90% points. Its count includes its share of the bonds, so a formally empty shell has one too.", "What a shell has below the lowest energy that is counted, as in the 2s bands of N, O and F, is left out, so its count can be short.", "Energies are from the valence-band top, and states are counted down to −12 eV, or −17 for Cs 5p. A shell may have gaps between its marks, so its centre is a mean and needn't be a level. Weight in a distant band can pull a mark far out, and the centre too.", "In reality the 5f states of U are much changed by spin–orbit coupling and by correlation, which are left out, so their figures are only a rough guide.", "The shares of the highest filled and the lowest empty state are means over any states that are degenerate with them. Those within 0.3 eV can differ, since a flatter band nearby can outweigh that state.", "In reality the 5f states of Th and U are much changed by spin–orbit coupling and by correlation, which are left out, so their figures are only a rough guide.", "The rest of the states lies in shells that aren't named, such as most elements' outer s, or in no orbital, as between the atoms. Most metals' empty p shells aren't projected on, so their neighbours' counts and shares take in part of that weight.", "The empty d shell of Cs isn't projected on, so the other atoms' shares take in part of that weight.", "The d shells of Th and U are wide enough to take in part of the neighbours' states, so their weight in the filled states can be too high.", "The f shell of Th is empty in the free atom, so its count is mixed in from other states, and its weight in the filled states depends much on the projection.", "These states are calculated without spin–orbit coupling, which would split Cs 5p, Th 5f and Th 6d.", "The remaining notes are on the crystal's structure and ground state.", "Where empty 5f levels set the gap, that in r²SCAN can be far narrower than a hybrid functional's, and we haven't tested it against measurement.", "With spin–orbit coupling a gap in r²SCAN is usually too narrow, so it needn't be nearer the real one than the gap without."], "values": {"filled_shells": {"Cs 5p": {"electrons_per_atom": 6.0, "centre_eV": -6.87, "lower_mark_eV": -7.0, "upper_mark_eV": -6.8}, "Th 6d": {"electrons_per_atom": 1.3, "centre_eV": -2.68, "lower_mark_eV": -3.7, "upper_mark_eV": -1.1}, "Th 5f": {"electrons_per_atom": 0.6, "centre_eV": -1.56, "lower_mark_eV": -2.8, "upper_mark_eV": -0.2}, "U 6d": {"electrons_per_atom": 1.7, "centre_eV": -2.99, "lower_mark_eV": -3.8, "upper_mark_eV": -1.8}, "U 5f": {"electrons_per_atom": 2.4, "centre_eV": -1.72, "lower_mark_eV": -2.7, "upper_mark_eV": -0.4}, "O 2p": {"electrons_per_atom": 4.6, "centre_eV": -1.87, "lower_mark_eV": -3.4, "upper_mark_eV": -0.3}}, "shares_within_0.3_eV_of_the_valence_band_top_percent": {"O 2p": 83, "U 5f": 8, "Th 5f": 1, "the rest": 7}, "shares_within_0.3_eV_of_the_conduction_band_bottom_percent": {"U 5f": 99}, "shares_of_the_highest_filled_state_percent": {"O 2p": 69, "U 5f": 21, "the rest": 9}, "shares_of_the_lowest_empty_state_percent": {"U 5f": 98, "Th 6d": 1, "O 2p": 1}}, "structure": {"cell": {"a": 8.032, "c": 19.448}, "sites": [["Cs", "6c", 0, 0, 0.3817], ["Th", "3a", 0, 0, 0], ["U", "9d", 0.5, 0, 0.5], ["O", "18h", 0.1262, 0.8738, 0.1815], ["O", "18h", 0.1383, 0.8617, 0.9345]], "relaxed_in": "r²SCAN", "starting_structure": "a calculated one from the Alexandria database"}, "ground_state": {"method": "r²SCAN", "program": "our DFT code", "energy_above_hull_meV_per_atom": 30, "magnetic_order": "none"}, "notes_on_the_results": {"notes": ["The highest energy at which Cs 5p holds most of the states is −6.75 eV, and the next band begins 2.60 eV above that."]}, "run_times": {"this_property": ["Our DFT code, r²SCAN single point with density of states (18 atoms, 4×4×4 k-mesh, 9×9×9 k-mesh for the density of states): 22 s on 16 vCPUs (AMD EPYC)."]}}